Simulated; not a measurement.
{"formula": "IrPdZn5", "space_group": "P4/mmm", "property": "orbital make-up of the electronic states", "method": {"name": "r²SCAN, with Löwdin's projections of the states", "program": "our DFT code", "known_error": "In our tests on 61 crystals, our DFT code and VASP agreed within 0.05 eV on a centre and 1 point on a share nine times in ten, but another choice of orbitals often changes a share by 10 to 60% of itself, and typically moves a centre by 0.1 eV, or by 0.3 for an early metal's d and 0.7 for a metal's p."}, "notes": ["Our DFT code projects the states on free atoms' orbitals, made orthogonal by Löwdin's method, and our own script averages over energy, so counts and shares are approximate.", "A shell's centre is the mean energy of the middle 80% of its filled states, over all its element's atoms, and its marks are the means around their 10% and 90% points. Its count includes its share of the bonds, so a formally empty shell has one too.", "In our tests against measurement (in arXiv:1505.05245 and arXiv:2007.11150), r²SCAN put the d states of Zn and Cd 1.6 to 3.2 eV too high.", "Energies are from the Fermi level, and states are counted down to −12 eV, or −17 for Zn 3d. A shell may have gaps between its marks, so its centre is a mean and needn't be a level. Weight in a distant band can pull a mark far out, and the centre too.", "Densities of states are of both spins, and are converged to about 5%, except beside narrow peaks and in dips. Those at the Fermi level are averaged over about 0.1 eV, so beside a steep edge they take in its tail.", "These states are calculated without spin–orbit coupling, which would split Ir 5d."], "caution": "Some of these results are doubtful; see the notes after them.", "structure": {"cell": {"a": 4.364, "c": 5.557}, "sites": [["Ir", "1a", 0, 0, 0], ["Pd", "1d", 0.5, 0.5, 0.5], ["Zn", "1b", 0, 0, 0.5], ["Zn", "4i", 0, 0.5, 0.2341]], "relaxed_in": "r²SCAN", "starting_structure": "a calculated one from the Alexandria database"}, "values": {"filled_shells": {"Ir 5d": {"electrons_per_atom": 8.7, "centre_eV": -2.7, "lower_mark_eV": -5.5, "upper_mark_eV": -1.2}, "Pd 4d": {"electrons_per_atom": 9.7, "centre_eV": -3.18, "lower_mark_eV": -5.2, "upper_mark_eV": -2.1}, "Zn 3d": {"electrons_per_atom": 10.0, "centre_eV": -7.49, "lower_mark_eV": -8.2, "upper_mark_eV": -6.9}}, "states_at_the_fermi_level_per_eV_per_atom": 0.31, "mean_states_per_eV_per_atom_in_ranges_from_the_fermi_level": {"−1.5 to 0 eV": 0.34, "−0.3 to 0 eV": 0.3, "0 to 0.3 eV": 0.31, "0 to 1.5 eV": 0.29}, "shares_at_the_fermi_level_percent": {"Ir 5d": 23, "Pd 4d": 6, "Zn 3d": 2, "the rest": 69}, "states_at_the_fermi_level_per_eV_per_atom_of_its_element": {"Ir 5d": 0.5, "Pd 4d": 0.13, "Zn 3d": 0.01}}, "ground_state": {"method": "r²SCAN", "program": "our DFT code", "energy_above_hull_meV_per_atom": 98, "magnetic_order": "none"}, "notes_on_the_results": {"notes": ["Within 1.5 eV of the Fermi level the density of states, per eV and atom and averaged over about 0.1 eV, is highest (0.41) at −1.20 eV. Within 1.5 eV of the Fermi level it is lowest (0.24) at +0.70 eV.", "The rest of the states lies in shells that aren't named, such as most elements' outer s, or in no orbital, as between the atoms. At the Fermi level it is so large that the named shells are a poor description. Most metals' empty p shells aren't projected on, so their neighbours' counts and shares take in part of that weight."]}, "run_times": {"this_property": ["Our DFT code, r²SCAN single point with density of states (7 atoms, 448 k-points, 2,700-point k-mesh for the density of states): 37 s on 4 vCPUs (Intel Xeon)."]}}